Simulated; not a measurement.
{"formula": "C12H16N2O4S", "space_group": "C2", "property": "refractive index and optical absorption", "method": {"name": "r²SCAN+rVV10 by independent particles, moved to HSE06's gap, without excitons, local fields, phonons or spin–orbit coupling", "program": "dft", "known_error": "In our tests on three crystals of molecules or rare-gas atoms the refractive index was 6 to 9% too high, partly because their relaxed cells are denser than the measured ones."}, "notes": ["Local fields, which are strong in a molecule or a molecular ion, would lower the index most along its bonds, and can halve the birefringence, though they hardly changed a carbonate's.", "The onsets rest on HSE06's gap, which is too narrow in such crystals, and leave out excitons, which lower a real edge and so take back much of that error, or reverse it. In our two tests, that gap lay 0.3 and 0.4 eV above the measured edge of absorption.", "Coordinates of k are in the reciprocal axes of the conventional cell.", "The remaining notes are on the crystal's structure and ground state.", "In a crystal of molecules, the gap in r²SCAN+rVV10 was typically 35 to 45% narrower than by G₀W₀ in our tests."], "values": {"refractive_index_at_long_wavelengths": 1.69, "electronic_permittivity": 2.87, "refractive_index_at_589_nm": 1.72, "refractive_index_at_589_nm_by_polarisation": {"along c": 1.58, "along b": 1.76, "perpendicular to the bc plane": 1.82}, "birefringence_at_long_wavelengths": 0.216, "birefringence_at_589_nm": 0.239, "abbe_number": 31, "onset_of_direct_absorption_at_1_per_μm_eV": 5.22, "onset_above_band_gap_eV": 0.18, "onset_of_direct_absorption_at_10_per_μm_eV": 5.48, "direct_absorption_at_589_nm_per_μm": 0, "efficiency_of_an_ideal_solar_cell_0.5_μm_thick_by_direct_absorption_percent": 0.0}, "structure": {"cell": {"a": 28.813, "b": 6.085, "c": 7.309, "beta": 94.5}, "sites": [["C", "4c", 0.0313, -0.0275, 0.3029], ["C", "4c", 0.0534, 0.1601, 0.2438], ["C", "4c", 0.0564, 0.5634, 0.838], ["C", "4c", 0.0577, 0.7984, 0.3785], ["C", "4c", 0.0758, 0.3751, 0.7671], ["C", "4c", 0.0849, 0.7368, 0.8997], ["C", "4c", 0.1017, 0.175, 0.2605], ["C", "4c", 0.1059, 0.8111, 0.3953], ["C", "4c", 0.1237, 0.3587, 0.7598], ["C", "4c", 0.1275, 0, 0.3366], ["C", "4c", 0.1329, 0.7234, 0.8906], ["C", "4c", 0.1516, 0.5337, 0.8217], ["H", "4c", -0.0063, 0.9604, 0.2903], ["H", "4c", 0.019, 0.5766, 0.8443], ["H", "4c", 0.0331, 0.2951, 0.1825], ["H", "4c", 0.0408, 0.6516, 0.4248], ["H", "4c", 0.0537, 0.2405, 0.7163], ["H", "4c", 0.0701, 0.8834, 0.9559], ["H", "4c", 0.1193, 0.32, 0.2137], ["H", "4c", 0.127, 0.6762, 0.4523], ["H", "4c", 0.1396, 0.2121, 0.7082], ["H", "4c", 0.1556, 0.8577, 0.9354], ["H", "4c", 0.1911, 0.012, 0.4933], ["H", "4c", 0.1904, 0.148, 0.2893], ["H", "4c", 0.1928, 0.8758, 0.2911], ["H", "4c", 0.2101, 0.4825, 0.68], ["H", "4c", 0.219, 0.6558, 0.8551], ["H", "4c", 0.215, 0.3921, 0.8999], ["O", "4c", 0.2118, 0.0062, 0.7071], ["O", "4c", 0.2159, 0.496, 0.4468], ["O", "4c", 0.221, 0.3137, 0.1548], ["O", "4c", 0.2207, 0.7102, 0.1694], ["N", "4c", 0.1776, 0.0112, 0.3547], ["N", "4c", 0.2016, 0.5146, 0.8128], ["S", "4c", 0.2365, 0.5079, 0.2689]], "relaxed_in": "r²SCAN+rVV10", "starting_structure": "a measured one from the Crystallography Open Database"}, "ground_state": {"method": "r²SCAN+rVV10", "program": "dft", "energy_above_hull_meV_per_atom": 148, "magnetic_order": "none"}, "notes_on_the_results": {"notes": ["Every transition is moved up by 1.00 eV, which makes the least direct gap 5.03 eV, as in HSE06. That is also its band gap.", "The transition across r²SCAN+rVV10's least direct gap, at the zone-boundary point k = (1, 0, 0), is forbidden or nearly so: its Kane energy 2|p|²/m is under 0.01 eV. The first transition at that point whose mean Kane energy is 1 eV or more lies 0.61 eV higher.", "Some polarisation reaches 1 per μm at 5.09 eV, and at 5.37 eV all of them do, a spread of 0.27 eV. The first polarisation lies along b and the last at 4° from c, 90° apart.", "Up to 12 eV, the mean ε₂, smoothed by 0.1 eV, has a peak of 8.7 at 6.4 eV.", "The remaining notes are on the crystal's structure and ground state.", "Its volume ends 6% smaller than in the measured structure from which it began. The calculation leaves out thermal and zero-point expansion."]}, "run_times": {"this_property": ["HSE06 single point with band energies (70 atoms, 9 k-points, bands at 6 k-points): 77 s on 16 vCPUs (Intel Xeon).", "r²SCAN+rVV10 single point with independent-particle optics (70 atoms, 30 k-points, 265 bands, k·p interpolation between the k-points): 1.9 min on 16 vCPUs (Intel Xeon).", "r²SCAN+rVV10 single point with independent-particle optics (70 atoms, 30 k-points, 1 k-point for the optics, 103 empty bands): 60 s on 16 vCPUs (Intel Xeon).", "Together these used 67 vCPU-minutes."]}}